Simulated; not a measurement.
{"formula": "W2O3(PO4)2", "space_group": "P2_1/m", "property": "spin–orbit splittings at the band edges", "method": {"name": "r²SCAN with spin–orbit coupling", "program": "dft", "known_error": "In our tests on 11 semiconductors with no atom heavier than tellurium, r²SCAN's split-off energies were typically 5% under the measured ones (in Carrier and Wei, arXiv:cond-mat/0403409), while its gaps are usually too narrow, and its spin splittings have had only one test against measurement (Sakano et al., arXiv:1205.3005)."}, "notes": ["The bands, and so the gap, were made self-consistent with spin–orbit coupling, with no atom moved.", "The crystal has an inversion, which with time reversal keeps every level twofold, so no band's spins are split.", "Coordinates of k are in the reciprocal axes of the conventional cell.", "The remaining notes are on the crystal's structure and ground state.", "The gap in r²SCAN is typically 20 to 30% too narrow, by our tests."], "caution": "The crystal's structure or ground state is in some doubt; see the notes after the results.", "structure": {"cell": {"a": 7.845, "b": 12.541, "c": 7.853, "beta": 92.47}, "sites": [["W", "2e", 0.3601, 0.25, 0.6989], ["W", "2e", 0.6353, 0.25, 0.3086], ["W", "4f", 0.1535, 0.0032, 0.1905], ["P", "2e", 0.0729, 0.25, 0.3464], ["P", "2e", 0.7503, 0.25, 0.8952], ["P", "4f", 0.2513, 0.0044, 0.6154], ["O", "2a", 0, 0, 0], ["O", "2e", 0.2069, 0.25, 0.8434], ["O", "2e", 0.2082, 0.25, 0.4938], ["O", "2e", 0.4496, 0.25, 0.1901], ["O", "2e", 0.5551, 0.25, 0.852], ["O", "2e", 0.5603, 0.25, 0.5176], ["O", "2e", 0.7782, 0.25, 0.0857], ["O", "2e", 0.8964, 0.25, 0.4127], ["O", "4f", 0.0742, 0.0267, 0.6691], ["O", "4f", 0.1044, 0.1514, 0.2346], ["O", "4f", 0.1692, 0.6523, 0.1869], ["O", "4f", 0.2617, 0.5043, 0.42], ["O", "4f", 0.3312, 0.5952, 0.6976], ["O", "4f", 0.3332, 0.0252, 0.0855], ["O", "4f", 0.3729, 0.0977, 0.6686]], "relaxed_in": "r²SCAN", "starting_structure": "a calculated one from the Materials Project"}, "values": {"r²SCAN_gap_without_the_coupling_eV": 2.77, "r²SCAN_gap_with_the_coupling_eV": 2.75, "valence_top_at": "zone-boundary point k = (0, 0, 0.5)", "conduction_bottom_at": "zone-boundary point k = (0.5, 0, 0)", "valence_spin_splitting_meV": 0, "valence_spin_splitting_coefficient_α_eV_Å": 0, "conduction_spin_splitting_meV": 0, "conduction_spin_splitting_coefficient_α_eV_Å": 0}, "ground_state": {"method": "r²SCAN", "program": "dft", "energy_above_hull_meV_per_atom": 5, "magnetic_order": "none"}, "notes_on_the_results": {"notes": ["Without the coupling, neither edge is a threefold level that lies clear of the other bands, so no split-off energy is given.", "The remaining notes are on the crystal's structure and ground state.", "The crystal's relaxation began in space group P2_1 with 60 atoms in the primitive cell, and ended within 0.03 Å of the higher symmetry of space group P2_1/m.", "The crystal lies 5 meV per atom above another structure of this formula, one from the Materials Project in space group Pnma."]}, "run_times": {"this_property": ["r²SCAN+SOC single point with band energies (60 atoms, 16 k-points, with a search for the band edges over many further k-points): 81 s on 16 vCPUs (AMD EPYC)."]}}